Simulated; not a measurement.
{"formula": "Na2NiV2O4F6·2H2O", "space_group": "P2_1/c", "property": "magnetic ground state among collinear orders", "method": {"name": "r²SCAN+U (U = 2.4 eV on Ni and 1 eV on V)", "program": "dft", "known_error": "On oxides and halides with a U in our tests, it told rightly whether a magnet has a net moment or is an antiferromagnet in 158 of 184, missed measured ordered moments by 0.3 μB on average, and gave an order to 10 of 11 that really have none. Its competing phases and elements may have used one too. Put on one zero, their energies agreed within 0.13 meV per atom in nine of ten, but about one magnetic run in fifty ended in another state."}, "notes": ["The moments are spins alone, and a site's is that within a sphere whose radius is about 0.4 of its atom's shortest bond.", "In our tests on oxides of divalent Mn or Ni, the gap in r²SCAN with a U was mostly too narrow, by up to 1.8 eV."], "caution": "Some of these results are doubtful; see the notes after them.", "structure": {"cell": {"a": 8.148, "b": 5.217, "c": 10.263, "beta": 89.33}, "sites": [["Na", "4e", 0.4525, 0.0414, 0.8366], ["Ni", "2a", 0, 0, 0], ["V", "4e", 0.2875, 0.5314, 0.9905], ["O", "4e", 0.0447, 0.56, 0.6968], ["O", "4e", 0.1384, 0.1718, 0.5098], ["O", "4e", 0.2035, 0.6917, 0.449], ["H", "4e", -0.0072, 0.5944, 0.2579], ["H", "4e", 0.1616, 0.5687, 0.7153], ["F", "4e", 0.3216, 0.6238, 0.163], ["F", "4e", 0.3423, 0.0652, 0.3172], ["F", "4e", 0.4722, 0.2242, 0.5297]], "relaxed_in": "r²SCAN+U (U = 2.4 eV on Ni and 1 eV on V)", "starting_structure": "a calculated one from the Materials Project"}, "values": {"magnetic_order": "ferromagnetic", "kind_of_order_is_decided_in_this_method": false, "net_moment_μB_per_formula_unit": 2.0, "magnetisation_T": 0.11, "site_moments_μB": {"Ni": 1.7, "V": 0.03}, "list_of_orders": [{"order": "spins opposed in none of the Ni–Ni pairs at 5.22 Å, none at 5.76 Å and all at 8.15 Å", "energy_meV_per_magnetic_atom": 0.0}, {"order": "parallel spins", "energy_meV_per_magnetic_atom": 0}, {"order": "spins opposed in none of the Ni–Ni pairs at 5.22 Å, half at 5.76 Å and none at 8.15 Å", "energy_meV_per_magnetic_atom": 0.0}, {"order": "spins opposed in none of the Ni–Ni pairs at 5.22 Å, half at 5.76 Å and all at 8.15 Å", "energy_meV_per_magnetic_atom": 0.0}, {"order": "spins opposed in all of the Ni–Ni pairs at 5.22 Å, half at 5.76 Å and none at 8.15 Å", "energy_meV_per_magnetic_atom": 1.2}]}, "ground_state": {"method": "r²SCAN+U", "program": "dft", "energy_above_hull_meV_per_atom": 0}, "notes_on_the_results": {"notes": ["By their coarse meshes of k-points, the list's energies can be several meV off.", "The magnetic order is undecided, since the lowest states are too close to rank with confidence. One of them has opposed spins and no net moment, and the values are for another.", "This is the lowest state found from nine collinear starts. The list's distances and energies, per Ni, are from rougher runs with fewer k-points, on the structure relaxed from parallel spins. The list leaves out further states, from +0.1 up."]}}